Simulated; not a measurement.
{"material": "amorphous SiO₂/largely crystalline HfO₂ with an oxide layer of 75% Ba and 25% Mg", "family": "dipole layers between amorphous silica and largely crystalline hafnia", "design": {"dopant": "Ba", "codopant": "Mg", "share": 25}, "added_cations_1e14_per_cm2": {"Ba": 5.44, "Mg": 1.81}, "method": "Learned potentials made this structure. NEP89 quenched the two films, and PET-MAD relaxed them, and then, with every mass set to 25 u, melted the middle of the stack at 5000 K, held it at 3200 K for 4.5 ps, cooled it to 1400 K in 9 ps and then to 100 K, and relaxed it. r²SCAN at 500 eV (PAW, Γ point, dipole correction) then relaxed it for up to 12 steps, towards 0.12 eV/Å. Atoms tagged 0 stayed where the potentials put them, and those tagged 2 moved as one body. The undoped stacks' and crystalline oxides' values were calculated beforehand in the DFT code, with the same PAW files. A threshold shift is the vacuum step of a blank, which is the same stack with a layer of HfO₂, less this stack's.", "check_against_measurements": "This method missed its check: for six elements, differences between mean shifts were 0.32 V off, where 0.25 was allowed and predicting no change gives 0.44. That supports a large change's direction, and not its size. The other quantities are unchecked. No measured shift was compared for Ba.", "limits": "There is no silicon channel, gate metal or fixed charge, and the layer was put at the interface by hand. The potentials have no explicit long-range electrostatics. PET-MAD's energies favour large dipoles more than r²SCAN's do, so it probably exaggerates differences between layers. The slab's free faces can set its gap. The melt's height is fixed by an assumed volume for each oxide, which the added thickness mostly repeats.", "note": "This is one small glass. Its step scatters from glass to glass by 0.6 to 1.2 V, depending on the layer, so only the mean of many is a prediction. A state's shares are as the DFT code divides it among the atoms, and another division would give other shares.", "zero_of_the_shifts": "The blank only adds HfO₂ to HfO₂, which should shift nothing, yet its vacuum step lies 0.26 ± 0.05 V from that of the stack with no layer, for an unknown cause. So the zero of these shifts is unsure by about that much, and those from the blank were mostly more negative than the measured ones.", "threshold_shift_of_all_cells_V": {"mean": -1.314, "standard_error": 0.082, "cells": 126, "mean_from_the_stack_with_no_layer": -1.048}, "r2SCAN": {"vacuum_step_hafnia_less_silica_eV": 0.527, "slab_gap_eV": 2.989, "highest_filled_state_shares": {"O": 0.96, "Si": 0.0, "Hf": 0.04, "Ba": 0.01, "Mg": 0.0}, "lowest_empty_state_shares": {"O": 0.56, "Si": 0.27, "Hf": 0.0, "Ba": 0.16, "Mg": 0.01}, "threshold_shift_V": -2.167, "largest_force_left_eV_per_angstrom": 0.076, "dopants": {"Ba": {"effective_coordination_number": 4.68, "oxygen_bond_angstrom": 2.645, "share_of_its_oxygens_on_Si": 0.52, "share_of_its_oxygens_on_Hf": 0.48}, "Mg": {"effective_coordination_number": 3.98, "oxygen_bond_angstrom": 2.012, "share_of_its_oxygens_on_Si": 0.14, "share_of_its_oxygens_on_Hf": 0.86}}, "Si_O_Si_bridges": 45, "oxygens_on_one_Si": 6, "O_O_bonds": 0}, "HSE06_on_that_structure": {"vacuum_step_hafnia_less_silica_eV": 0.455, "slab_gap_eV": 3.96}, "structure_from_the_learned_potentials": {"cell_angstrom": [10.5, 10.5, 29.0], "elements": "O O Si O Si O Si O O O O Si O Si O O Si O O O O O O Si O O O O Si O O O Si Si Si O O Si O O Si O Si O O Si Si O O Si O Si Si O Si Si O O O O O O O O O O O Si O O Si Si O O Hf Hf O O O Hf Hf O O O O Hf Hf O Hf O Hf Hf O O O O O O O Hf Hf O O O O O O O O O Hf Hf O O O Hf Hf O O Hf O Hf O O O O Hf O Hf Hf O Hf Hf O O O O O Hf O Hf O O O O O Ba Ba Mg Ba Ba Ba O Mg O Ba O O O O", "tags": "0000110011101101010100000011000010000101101100111010111101000110010010101112212211121221222121112122111121111221121212222122211122211222121212211111111111111111", "positions_angstrom": [[2.664, 7.051, 7.363], [5.564, 3.476, 7.834], [6.219, 0.589, 6.864], [2.446, 10.055, 8.774], [4.541, 4.283, 11.735], [7.248, 10.041, 10.32], [6.163, 3.412, 6.334], [1.375, 8.033, 5.33], [7.304, 9.317, 13.037], [6.891, 6.772, 9.96], [9.707, 7.86, 12.252], [8.824, 4.387, 7.152], [5.411, 5.696, 11.713], [5.804, 1.734, 13.203], [7.292, 1.156, 7.976], [1.154, 6.366, 11.245], [5.41, 6.345, 5.84], [4.156, 7.047, 9.741], [6.736, 7.254, 5.531], [9.629, 0.087, 9.248], [0.376, 8.959, 7.581], [8.032, 5.595, 7.832], [9.531, 3.603, 8.392], [0.558, 3.048, 8.414], [3.46, 4.846, 8.412], [6.916, 9.828, 6.13], [5.138, 3.162, 12.733], [8.166, 4.183, 11.756], [0.179, 8.973, 5.983], [4.008, 6.889, 5.146], [3.392, 2.081, 8.434], [5.607, 4.732, 5.516], [1.572, 5.331, 12.492], [7.649, 8.38, 6.322], [3.836, 6.4, 8.29], [9.908, 4.815, 6.011], [5.872, 1.86, 5.867], [0.774, 2.513, 11.535], [5.21, 6.528, 7.439], [0.762, 8.794, 10.253], [8.272, 2.631, 11.679], [7.77, 8.082, 7.932], [5.494, 6.969, 10.703], [9.497, 6.932, 9.687], [9.162, 8.438, 5.684], [3.307, 0.58, 7.812], [8.091, 6.822, 8.892], [9.762, 1.945, 11.853], [1.302, 5.954, 13.927], [0.934, 4.253, 5.906], [0.742, 3.941, 12.3], [4.21, 3.451, 8.698], [8.034, 0.664, 9.396], [5.414, 0.472, 12.123], [0.557, 9.753, 8.951], [6.487, 9.709, 11.759], [0.987, 2.714, 5.284], [4.542, 3.544, 10.287], [1.383, 4.032, 7.435], [1.86, 5.415, 5.272], [4.829, 0.07, 7.56], [1.008, 2.864, 9.93], [7.86, 2.027, 10.228], [2.594, 0.757, 6.357], [7.766, 3.491, 6.352], [7.434, 1.865, 12.906], [0.278, 0.039, 5.476], [2.464, 6.873, 5.743], [5.43, 8.444, 11.412], [0.528, 1.597, 7.666], [10.456, 7.449, 10.931], [1.073, 1.298, 6.136], [3.116, 4.841, 12.227], [3.994, 8.874, 17.373], [6.404, 4.694, 16.639], [2.547, 8.737, 23.433], [1.077, 8.74, 22.04], [4.236, 1.706, 18.304], [9.048, 8.748, 21.832], [2.549, 1.735, 23.433], [4.457, 8.877, 19.314], [7.775, 0.533, 19.601], [7.571, 7.002, 20.353], [1.402, 10.488, 23.854], [5.094, 3.311, 20.266], [2.548, 5.233, 23.431], [10.465, 3.486, 22.318], [10.393, 3.543, 20.254], [7.802, 5.239, 23.417], [3.846, 6.986, 23.803], [5.211, 6.988, 22.327], [9.497, 1.763, 19.666], [3.845, 10.486, 23.808], [2.569, 3.74, 19.833], [9.302, 8.607, 18.708], [1.107, 8.68, 17.44], [9.048, 1.738, 21.835], [8.129, 0.093, 15.632], [1.08, 5.236, 22.034], [5.209, 10.487, 22.33], [7.96, 5.156, 19.865], [4.763, 7.038, 20.217], [2.569, 9.974, 19.436], [2.764, 5.977, 18.647], [3.794, 8.741, 21.847], [5.395, 1.387, 14.7], [0.591, 6.932, 20.124], [5.105, 0.153, 20.216], [6.34, 8.85, 18.604], [6.324, 8.739, 22.034], [5.212, 3.487, 22.327], [8.259, 1.985, 16.065], [7.769, 3.094, 19.833], [6.326, 1.736, 22.041], [6.934, 6.484, 15.941], [10.467, 6.988, 22.316], [0.748, 8.817, 19.369], [9.099, 6.991, 23.785], [6.655, 10.486, 23.852], [7.801, 8.739, 23.419], [9.052, 5.24, 21.832], [4.236, 5.15, 19.678], [1.401, 3.488, 23.854], [9.097, 10.49, 23.796], [3.798, 1.734, 21.847], [9.41, 2.087, 17.698], [0.852, 2.399, 16.827], [6.175, 5.132, 18.654], [7.803, 1.736, 23.423], [10.463, 10.49, 22.32], [3.846, 3.483, 23.803], [7.825, 8.913, 19.892], [6.221, 1.85, 19.276], [6.326, 5.239, 22.033], [6.656, 3.491, 23.848], [1.404, 6.985, 23.848], [10.362, 10.466, 20.265], [9.096, 3.489, 23.788], [0.986, 5.001, 19.225], [3.798, 5.234, 21.847], [2.959, 1.705, 19.764], [1.08, 1.739, 22.038], [6.657, 6.99, 23.847], [6.57, 2.393, 17.335], [7.766, 3.865, 15.415], [9.401, 5.403, 18.596], [3.044, 9.885, 11.412], [2.807, 6.126, 16.08], [2.496, 10.119, 17.304], [6.153, 9.122, 15.891], [8.443, 5.742, 13.496], [9.595, 10.347, 13.536], [1.183, 1.674, 18.749], [4.393, 2.198, 16.317], [10.147, 2.083, 15.265], [9.439, 7.105, 16.812], [4.57, 4.229, 16.185], [1.744, 1.329, 11.958], [1.074, 4.351, 17.261], [2.464, 1.355, 16.276]]}, "structure_after_r2SCAN": {"cell_angstrom": [10.5, 10.5, 29.0], "elements": "O O Si O Si O Si O O O O Si O Si O O Si O O O O O O Si O O O O Si O O O Si Si Si O O Si O O Si O Si O O Si Si O O Si O Si Si O Si Si O O O O O O O O O O O Si O O Si Si O O Hf Hf O O O Hf Hf O O O O Hf Hf O Hf O Hf Hf O O O O O O O Hf Hf O O O O O O O O O Hf Hf O O O Hf Hf O O Hf O Hf O O O O Hf O Hf Hf O Hf Hf O O O O O Hf O Hf O O O O O Ba Ba Mg Ba Ba Ba O Mg O Ba O O O O", "tags": "0000110011101101010100000011000010000101101100111010111101000110010010101112212211121221222121112122111121111221121212222122211122211222121212211111111111111111", "positions_angstrom": [[2.664, 7.051, 7.363], [5.564, 3.476, 7.834], [6.219, 0.589, 6.864], [2.446, 10.055, 8.774], [4.628, 4.27, 11.694], [7.307, 9.919, 10.131], [6.163, 3.412, 6.334], [1.375, 8.033, 5.33], [7.507, 9.278, 12.809], [6.943, 6.79, 9.966], [9.88, 7.789, 12.218], [8.824, 4.387, 7.152], [5.47, 5.713, 11.677], [6.012, 1.732, 13.02], [7.292, 1.156, 7.976], [1.298, 6.35, 11.075], [5.41, 6.345, 5.84], [4.178, 7.053, 9.726], [6.736, 7.254, 5.531], [9.705, 0.078, 9.231], [0.376, 8.959, 7.581], [8.032, 5.595, 7.832], [9.531, 3.603, 8.392], [0.558, 3.048, 8.414], [3.46, 4.846, 8.412], [6.916, 9.828, 6.13], [5.279, 3.161, 12.659], [8.245, 4.248, 11.402], [0.179, 8.973, 5.983], [4.008, 6.889, 5.146], [3.392, 2.081, 8.434], [5.607, 4.732, 5.516], [1.71, 5.433, 12.413], [7.649, 8.38, 6.322], [3.836, 6.4, 8.29], [9.908, 4.815, 6.011], [5.872, 1.86, 5.867], [0.894, 2.662, 11.518], [5.21, 6.528, 7.439], [0.84, 8.807, 10.249], [8.405, 2.71, 11.528], [7.77, 8.082, 7.932], [5.517, 6.986, 10.663], [9.558, 6.954, 9.639], [9.162, 8.438, 5.684], [3.307, 0.58, 7.812], [8.135, 6.828, 8.884], [9.898, 2.057, 11.713], [1.607, 6.247, 13.767], [0.934, 4.253, 5.906], [0.83, 4.07, 12.309], [4.21, 3.451, 8.698], [8.102, 0.612, 9.331], [5.619, 0.509, 11.902], [0.631, 9.746, 8.944], [6.609, 9.686, 11.602], [0.987, 2.714, 5.284], [4.606, 3.53, 10.257], [1.383, 4.032, 7.435], [1.86, 5.415, 5.272], [4.829, 0.07, 7.56], [1.106, 2.99, 9.9], [7.92, 1.928, 10.195], [2.594, 0.757, 6.357], [7.766, 3.491, 6.352], [7.618, 1.967, 12.792], [0.278, 0.039, 5.476], [2.464, 6.873, 5.743], [5.472, 8.452, 11.38], [0.528, 1.597, 7.666], [10.584, 7.419, 10.862], [1.073, 1.298, 6.136], [3.211, 4.817, 12.161], [4.506, 8.868, 16.876], [6.819, 4.737, 16.175], [3.12, 8.777, 22.839], [1.65, 8.78, 21.445], [4.734, 1.699, 17.741], [9.62, 8.788, 21.238], [3.122, 1.775, 22.838], [4.981, 8.914, 18.83], [8.315, 0.58, 18.97], [8.177, 7.059, 19.773], [1.974, 10.528, 23.259], [5.622, 3.344, 19.679], [3.121, 5.273, 22.836], [11.038, 3.526, 21.723], [10.932, 3.595, 19.664], [8.375, 5.278, 22.823], [4.419, 7.026, 23.208], [5.784, 7.027, 21.733], [10.033, 1.807, 19.088], [4.418, 10.526, 23.214], [3.111, 3.774, 19.243], [9.833, 8.584, 17.938], [1.702, 8.644, 16.782], [9.621, 1.777, 21.241], [8.565, 0.298, 15.154], [1.653, 5.276, 21.44], [5.782, 10.527, 21.735], [8.546, 5.206, 19.301], [5.332, 7.066, 19.65], [3.057, 9.999, 18.86], [3.294, 6.061, 18.14], [4.367, 8.781, 21.252], [5.624, 1.248, 14.463], [1.104, 6.983, 19.525], [5.61, 0.227, 19.643], [6.859, 8.919, 18.143], [6.896, 8.778, 21.439], [5.785, 3.526, 21.732], [8.76, 2.195, 15.526], [8.305, 3.141, 19.299], [6.898, 1.775, 21.446], [7.149, 6.558, 15.415], [11.04, 7.027, 21.721], [1.242, 8.823, 18.699], [9.671, 7.03, 23.191], [7.228, 10.525, 23.257], [8.373, 8.778, 22.824], [9.624, 5.279, 21.238], [4.774, 5.188, 19.13], [1.974, 3.527, 23.259], [9.67, 10.53, 23.201], [4.37, 1.774, 21.252], [9.927, 2.258, 17.138], [1.336, 2.491, 16.266], [6.717, 5.198, 18.154], [8.376, 1.776, 22.828], [11.036, 10.53, 21.726], [4.418, 3.523, 23.208], [8.477, 8.944, 19.269], [6.764, 1.899, 18.732], [6.898, 5.278, 21.438], [7.229, 3.531, 23.254], [1.977, 7.024, 23.254], [10.841, 10.444, 19.636], [9.669, 3.529, 23.194], [1.522, 5.041, 18.646], [4.37, 5.273, 21.252], [3.477, 1.736, 19.218], [1.652, 1.778, 21.443], [7.23, 7.029, 23.252], [7.108, 2.556, 16.825], [8.202, 4.059, 14.865], [9.946, 5.443, 17.977], [3.138, 10.004, 11.513], [3.466, 6.435, 15.687], [3.042, 10.175, 16.768], [6.683, 9.222, 15.571], [8.035, 6.047, 13.015], [9.924, 10.354, 13.234], [1.694, 1.717, 18.177], [4.706, 2.286, 15.867], [10.624, 2.192, 14.696], [10.165, 6.912, 16.006], [4.982, 4.286, 15.758], [1.894, 1.481, 11.887], [1.633, 4.437, 16.68], [2.883, 1.371, 15.698]]}, "run_times": ["melt and quench of 2 cells with the learned potential PET-MAD, 64 runs (160 atoms): 1,938 to 5,224 s each on 4 vCPUs (AMD EPYC, Intel Xeon).", "r²SCAN relaxation, 127 runs (160 atoms): 118 to 1,087 s each on 16 vCPUs (AMD EPYC, Intel Xeon).", "HSE06 single point, 4 runs (160 atoms): 480 to 941 s each on 16 vCPUs (AMD EPYC, Intel Xeon)."]}